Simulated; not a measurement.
{"formula": "Sc6InP2Se3", "space_group": "C2/m", "property": "relaxed structure and formation energy", "method": {"name": "r²SCAN", "program": "dft", "known_error": "On compounds other than oxides and halides in our tests, it missed measured formation enthalpies by 0.06 eV per atom and volumes by 1.6% on average. Its competing phases and elements may have used any of our builds. Put on one zero, their energies agreed within 0.13 meV per atom in nine of ten, but about one magnetic run in fifty ended in another state."}, "notes": ["A learned potential took the relaxation's first steps, and DFT finished it. No distortion of lower symmetry was looked for, except any that an order of spins or orbitals brings, so the crystal may be unstable against one.", "The hull is built from a list of measured and predicted phases of these elements, in the same method. Most of those were relaxed by a learned potential and then loosely by DFT, which in a few left the potential's cell as it was.", "In our tests the cohesive energies of 22 transition metals missed by 0.4 eV per atom on average, and a compound carries its elements' errors in proportion.", "The states at the Fermi level are averaged over about 0.1 eV.", "A label such as Sc1 counts that element's sites, in the structure's order.", "Our list of phases has no other structure of this formula, so none was compared."], "values": {"formation_energy_eV_per_atom": -1.549, "energy_above_hull_meV_per_atom": 92, "cohesive_energy_eV_per_atom": 4.96, "band_gap_eV": 0.0, "states_at_fermi_level_per_eV_per_atom": 0.35, "unenhanced_sommerfeld_coefficient_mJ_per_K2_per_mol_of_atoms": 0.82, "density_g_per_cm3": 4.58, "volume_Å3_per_atom": 20.66, "magnetic_order": "none", "dimensions_of_bonding": 3, "is_polar": false, "nearest_neighbours_Å": {"Sc–P": 2.61, "Sc–Se": 2.67, "Sc–In": 2.82}, "neighbours": {"Sc1": "2 P at 2.65 Å, 3 Se (1 at 2.69 and 2 at 2.87 Å), 1 In at 2.83 Å and 7 Sc at 3.67 to 3.85 Å", "Sc2": "3 P (1 at 2.61 and 2 at 2.64 Å), 3 Se (2 at 2.83 and 1 at 2.87 Å) and 9 Sc at 3.59 to 3.80 Å [ScP₃Se₃ octahedron, angles 84 to 94°]", "Sc3": "3 Se (2 at 2.67 and 1 at 2.83 Å), 1 P at 2.67 Å and 2 In at 2.82 Å [ScSe₃P, with angles of 89, 91, 93 and 177°]", "In": "6 Sc (4 at 2.82 and 2 at 2.83 Å) [octahedron, angles 85 to 95°]", "P": "6 Sc at 2.61 to 2.67 Å", "Se1": "6 Sc (4 at 2.67 and 2 at 2.87 Å)", "Se2": "6 Sc (1 at 2.69, 3 at 2.83 and 2 at 2.87 Å)"}, "shortest_distances_of_other_pairs_Å": {"In–In": 3.8}, "lowest_mixture_of_other_formulas": [{"formula": "Sc2PSe", "space_group": "P6_3/mmc", "share_of_atoms": 0.583, "formation_energy_eV_per_atom": -1.861, "structure_is_by_analogy": true}, {"formula": "Sc6PSe5", "space_group": "C2/m", "share_of_atoms": 0.25, "formation_energy_eV_per_atom": -1.851, "structure_is_from": "Alexandria"}, {"formula": "ScIn", "space_group": "P4/mmm", "share_of_atoms": 0.167, "formation_energy_eV_per_atom": -0.556, "structure_is_from": "the Materials Project"}], "energy_above_that_mixture_meV_per_atom": 92}, "structure": {"cell": {"a": 16.978, "b": 3.802, "c": 7.91, "beta": 103.79}, "sites": [["Sc", "4i", 0.1713, 0, 0.1047], ["Sc", "4i", 0.1741, 0, 0.5706], ["Sc", "4i", 0.4943, 0, 0.7344], ["In", "2a", 0, 0, 0], ["P", "4i", 0.3322, 0, 0.6634], ["Se", "2c", 0, 0, 0.5], ["Se", "4i", 0.3341, 0, 0.1695]], "relaxed_in": "r²SCAN", "before_relaxation": {"source": "a calculated one from the Alexandria database", "space_group": "C2/m", "cell": {"a": 16.946, "b": 3.814, "c": 7.919, "beta": 103.57}, "sites": [["Sc", "4i", 0.1732, 0, 0.1071], ["Sc", "4i", 0.174, 0, 0.5702], ["Sc", "4i", 0.4934, 0, 0.7315], ["In", "2a", 0, 0, 0], ["P", "4i", 0.3321, 0, 0.6636], ["Se", "2c", 0, 0, 0.5], ["Se", "4i", 0.3356, 0, 0.1686]]}}, "notes_on_the_results": {"notes": ["Through its 2 P and 3 Se, Sc1 shares edges with 8 Sc, and corners with 9 Sc (Sc–P/Se–Sc 93 to 176°). Through its 3 P and 3 Se, Sc2 shares edges with 12 Sc, and corners with 6 Sc (Sc–P/Se–Sc 175 to 180°). Through its 1 P and 3 Se, Sc3 shares edges with 5 Sc, and corners with 10 Sc (Sc–Se/P–Sc 91 to 180°). That count leaves out In.", "The formation energy is relative to hcp Sc (ferromagnetic in r²SCAN, unlike the real metal; the moments lower that metal by about 40 meV per Sc atom), tetragonal In, black P (measured enthalpies usually start from red P or else from white P, which lies higher) and trigonal Se.", "No lower state came from starting with parallel spins."]}, "run_times": {"relaxation_and_ground_state": ["The learned potential PET-MAD, first guess at the structure, which DFT may not use (12 atoms): 9 s on 4 vCPUs (Intel Xeon).", "r²SCAN single point, 2 runs (12 atoms): 10 s (36 k-points, spin-polarised) and 17 s (135 k-points, light settings) on 4 vCPUs (AMD EPYC).", "r²SCAN single point, 3 runs (12 atoms): from 5 s (135 k-points, spin-polarised, light settings) to 7 s (405 k-points) on 16 vCPUs (AMD EPYC), summing to 17 s.", "r²SCAN relaxation, 2 runs (12 atoms): 9 s (160 k-points, 6 steps) and 10 s (405 k-points, 4 steps) on 16 vCPUs (AMD EPYC).", "r²SCAN single point with band energies (12 atoms, 200 k-points, bands at 282 k-points): 9 s on 16 vCPUs (AMD EPYC).", "Together these used 14 vCPU-minutes."]}}